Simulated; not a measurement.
{"formula": "VOBr2", "space_group": "Immm", "property": "phonon spectrum", "method": {"name": "harmonic phonons by finite displacements in r²SCAN+U+rVV10", "program": "Our DFT code for the forces and phonopy 4.13 for the interpolation, with our own scripts for the force constants and sums", "known_error": "In our tests of r²SCAN, 11 of 136 crystals with a measured structure had an imaginary mode, and in 7 crystals whose lowest mode was at 20i to 73i cm⁻¹, VASP's lay within 9 cm⁻¹ of it."}, "notes": ["The force constants are from frozen waves at 5 distinct wavevectors, on a superlattice that is at least 7 Å across.", "The LO–TO splitting is from Born charges and ε∞ found by perturbation theory in our DFT code with PBEsol+U, on the crystal as relaxed in PBEsol+U, with a U of 2.4 eV on V, so the longitudinal modes and the highest frequency are less sure than the rest.", "The optical frequencies at Γ are without the shift of the longitudinal modes.", "The zone's boundary is listed only where a wave doubles the cell.", "The dispersion's lines are in the reciprocal axes of the conventional cell, and run from Γ up to the wave that doubles the primitive cell. A point with * is interpolated, which is least sure for the lowest branches, and can make a real mode imaginary. At ζ = 0 the longitudinal modes have their shift for that direction. On a superlattice under 10 Å across, a low mode with * can be off by half or more, as one was in our test of HfVGe.", "A negative frequency is an imaginary one.", "Wavevectors q are in the reciprocal axes of the conventional cell.", "The remaining notes are on the crystal's structure and ground state.", "A real form can lie above another if it is made at high pressure or temperature. DFT can also misrank two forms, as r²SCAN puts rutile above anatase, and hcp Co above bcc.", "In our tests on five chlorides and bromides, the gap in r²SCAN with a U was up to 1.5 eV too narrow.", "r²SCAN+U+rVV10 can choose the wrong magnetic order, or give one to a crystal that really has none.", "A U can give moments to a compound with one d electron that really has none, as it does the metal SrVO₃, and VO₂, whose ions really pair."], "caution": "Some of these results are doubtful; see the notes after them.", "values": {"has_imaginary_modes": true, "most_imaginary_frequency_cm-1": -344, "most_imaginary_at": "Γ", "highest_frequency_cm-1": 858, "optical_frequencies_at_gamma_cm-1": [-344, 96, 143, 148, 177, 250, 253, 281, 340], "highest_longitudinal_frequency_at_gamma_cm-1": 658, "frequencies_at_zone_boundary_cm-1": {"q = (0, 0, 1)": [-340, 27, 32, 45, 91, 137, 154, 169, 252, 259, 281, 360], "q = (0, 1/2, 1/2)": [-308, 80, 87, 94, 115, 146, 149, 171, 236, 258, 282, 350], "q = (1/2, 0, 1/2)": [71, 80, 96, 121, 137, 166, 179, 277, 293, 293, 518, 854], "q = (1/2, 1/2, 0)": [95, 119, 125, 144, 147, 154, 174, 270, 288, 300, 513, 817]}, "dispersion_cm-1": {"(ζ, 0, 0)": {"ζ = 0": [0, 0, 0, 96, 143, 148, 159, 177, 253, 281, 340, 658], "ζ = 1/4*": [49, 52, 99, 100, 140, 163, 170, 260, 287, 319, 349, 830], "ζ = 1/2*": [71, 78, 98, 121, 137, 166, 179, 277, 293, 293, 518, 854], "ζ = 3/4*": [54, 58, 102, 102, 136, 163, 167, 262, 287, 323, 348, 812], "ζ = 1": [-340, 27, 32, 45, 91, 137, 154, 169, 252, 259, 281, 360]}, "(0, ζ, 0)": {"ζ = 0": [-344, 0, 0, 0, 96, 143, 177, 250, 251, 253, 316, 340], "ζ = 1/4*": [-326, 60, 63, 92, 103, 124, 161, 235, 243, 257, 299, 339], "ζ = 1/2*": [-308, 81, 87, 94, 114, 145, 151, 170, 236, 258, 282, 350], "ζ = 3/4*": [-324, 65, 67, 88, 97, 133, 162, 238, 245, 250, 303, 331], "ζ = 1": [-340, 27, 32, 45, 91, 137, 154, 169, 252, 259, 281, 360]}, "(0, 0, ζ)": {"ζ = 0": [-344, 0, 0, 0, 96, 143, 148, 177, 250, 256, 281, 356], "ζ = 1/4*": [-343, 10, 12, 17, 96, 141, 149, 176, 250, 257, 281, 357], "ζ = 1/2*": [-342, 19, 23, 31, 94, 139, 152, 173, 251, 258, 281, 358], "ζ = 3/4*": [-341, 25, 30, 41, 92, 137, 153, 170, 251, 259, 281, 359], "ζ = 1": [-340, 27, 32, 45, 91, 137, 154, 169, 252, 259, 281, 360]}}, "density_of_states": {"bin_width_cm-1": 50, "percent_of_modes": [2, 18, 24, 11, 7, 18, 6, 1, 2, 2, 2, 0, 0, 1, 1, 1, 2, 1], "percent_imaginary": 2.1}, "mean_frequency_cm-1": null, "zero_point_energy_meV_per_atom": null, "vibrational_entropy_J_per_K_mol_atoms": null, "isochoric_heat_capacity_J_per_K_mol_atoms": null}, "structure": {"cell": {"a": 3.587, "b": 3.651, "c": 12.743}, "sites": [["V", "2a", 0, 0, 0], ["O", "2b", 0, 0.5, 0.5], ["Br", "4j", 0.5, 0, 0.3606]], "relaxed_in": "r²SCAN+U+rVV10 (U = 1 eV on V)", "starting_structure": "a calculated one from the Materials Project"}, "ground_state": {"method": "r²SCAN+U+rVV10", "program": "our DFT code", "energy_above_hull_meV_per_atom": 26, "magnetic_order": "ferromagnetic", "kind_of_order_is_decided_in_this_method": false}, "notes_on_the_results": {"notes": ["There are imaginary modes at 3 of the 5 wavevectors that were calculated. The lowest calculated mode is 344i cm⁻¹ at Γ. It has 58% of its kinetic energy on V and 36% on O, and moves the atoms mostly along a. O moves furthest. So the crystal, as calculated, would distort at 0 K.", "The sums over the modes don't count as values, since they need every mode to be real. With every imaginary mode, which is 2.1% of all, taken as a real one of the same size, the sums over the zone give a mean frequency of 225 cm⁻¹, a zero-point energy of 41.9 meV per atom, and at 298 K an entropy of 30.1 and a heat capacity of 22.1 J/(K·mol of atoms).", "The forces are those of its calculated ferromagnetic order at 0 K.", "The remaining notes are on the crystal's structure and ground state.", "The crystal lies 26 meV per atom above another structure of this formula, one built by analogy with a form of NbOBr₂, in space group Imm2.", "The magnetic order is undecided, since the lowest states are too close to rank with confidence."]}, "run_times": {"this_property": ["Our DFT code, r²SCAN+U+rVV10 single point, 24 runs (spin-polarised): from 15 s (4 atoms, 768 k-points) to 33 s (8 atoms, 384 k-points) on 16 vCPUs, summing to 9.4 min.", "Our DFT code, PBEsol+U single point, 5 runs (4 atoms, spin-polarised): from 4 s (64 k-points, light settings) to 9 s (512 k-points) on 4 vCPUs (AMD EPYC), summing to 29 s.", "Our DFT code, PBEsol+U search for the lowest filling of the orbitals, 2 runs (4 atoms, 32 k-points, spin-polarised, light settings): 2 s each on 4 vCPUs (AMD EPYC).", "Our DFT code, PBEsol+U relaxation, 2 runs (4 atoms, spin-polarised): 11 s (240 k-points, 7 steps) and 14 s (480 k-points, 3 steps) on 4 vCPUs (AMD EPYC).", "Our DFT code, PBEsol+U single point with band energies, 2 runs (4 atoms, 480 k-points, spin-polarised): 8 s (bands at 26 k-points) and 11 s (bands at 230 k-points) on 4 vCPUs (AMD EPYC).", "Our DFT code, PBEsol+U DFPT permittivity and Born charges with their ground state (4 atoms, 480 k-points, 14×14×14 k-mesh for the density and further k-points of its own for the field's response, spin-polarised): 52 s on 16 vCPUs (AMD EPYC).", "phonopy, phonon spectrum and thermal properties from given force constants (4 atoms): 2 s on 4 vCPUs (AMD EPYC).", "phonopy, phonon density of states from given force constants (4 atoms): 1 s on 4 vCPUs (AMD EPYC).", "phonopy, phonon dispersion from given force constants (4 atoms): 1 s on 4 vCPUs (AMD EPYC).", "Together these used 2.8 vCPU-hours."]}}